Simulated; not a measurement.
{"formula": "Sr2AgRhO6", "space_group": "P2_1/c", "property": "magnetic ground state among collinear orders", "method": {"name": "r²SCAN", "program": "dft", "known_error": "On oxides and halides that come out as metals without a U in our tests, it told rightly whether a magnet has a net moment or is an antiferromagnet in 25 of 44, and gave moments to 32 of 38 that have no magnetic order. Its competing phases and elements may have used any of our builds. Put on one zero, their energies agreed within 0.13 meV per atom in nine of ten, but about one magnetic run in fifty ended in another state."}, "notes": ["The moments are spins alone, and a site's is that within a sphere whose radius is about 0.4 of its atom's shortest bond. That holds only a third to three quarters of a 4d or 5d ion's spin.", "A label such as O1 counts that element's sites, in the structure's order.", "Without a U, r²SCAN can turn an insulating oxide or halide with moments into a metal.", "r²SCAN can give a metal moments that are too large, or that the real one lacks, and can choose the wrong order."], "caution": "Some of these results are doubtful; see the notes after them.", "structure": {"cell": {"a": 5.669, "b": 5.825, "c": 9.804, "beta": 125.29}, "sites": [["Ag", "2a", 0, 0, 0], ["Sr", "4e", 0.239, 0.0514, 0.7498], ["Rh", "2d", 0.5, 0, 0.5], ["O", "4e", 0.1828, 0.1881, 0.4598], ["O", "4e", 0.2704, 0.7242, 0.4549], ["O", "4e", 0.348, 0.0245, 0.2653]], "relaxed_in": "r²SCAN", "starting_structure": "a calculated one from the Alexandria database"}, "values": {"magnetic_order": "ferromagnetic", "kind_of_order_is_decided_in_this_method": true, "net_moment_μB_per_formula_unit": 4.0, "magnetisation_T": 0.35, "site_moments_μB": {"Ag": 0.51, "Rh": 1.18, "O1": 0.31, "O2": 0.31, "O3": 0.3}, "spin_polarisation_at_fermi_level_percent": -96, "whole_band_gap_of_the_insulating_spin_eV": 2.3, "list_of_orders": [{"order": "parallel spins", "energy_meV_per_magnetic_atom": 0}, {"order": "spins opposed in half of the Ag–Rh pairs at 4.00 Å, none at 4.06 Å and none of the Rh–Rh pairs at 5.67 Å", "energy_meV_per_magnetic_atom": 17.0}, {"order": "spins opposed in none of the Ag–Rh pairs at 4.00 Å, half at 4.06 Å and none of the Rh–Rh pairs at 5.67 Å (0.3 μB on Ag)", "energy_meV_per_magnetic_atom": 40}]}, "ground_state": {"method": "r²SCAN", "program": "dft", "energy_above_hull_meV_per_atom": 56}, "notes_on_the_results": {"notes": ["By their coarse meshes of k-points, the list's energies can be several meV off.", "The polarisation is averaged over about 0.1 eV, and is negative since it favours the minority spin.", "The pairs that O bridges at over 140° are Ag–O–Rh at 4.00 Å (152°) and 4.06 Å (151 to 153°).", "This is the lowest state found from 23 collinear starts. The list's distances and energies, per Ag or Rh atom, are from rougher runs with fewer k-points, on the structure relaxed from parallel spins. With the two compared states relaxed and with the full k-points, the best other state lies 8.6 meV per Ag or Rh atom higher. The best other state turns over less often than the simplest orders do, as with two layers up and two down, or unevenly, as with one spin in four. Against parallel spins, the lowest of the simplest lies at +31 meV per Ag or Rh atom with the full k-points. The list leaves out further states, from +41 up.", "It is a half-metal, with its gap in the majority spin.", "The ground state leaves out spin–orbit coupling, which is strong on Rh, and can change or remove the moments, and with them the order and any gap."]}}